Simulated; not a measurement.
{"formula": "Rb3YCl6", "space_group": "C2/c", "property": "relaxed structure and formation energy", "method": {"name": "r²SCAN+rVV10", "program": "dft"}, "notes": ["The hull is built from a list of measured and predicted phases of these elements, in the same method. Most of those were relaxed by a learned potential and then loosely by DFT, which in a few left the potential's cell as it was.", "In our tests the cohesive energies of 22 transition metals missed by 0.4 eV per atom on average, and a compound carries its elements' errors in proportion.", "A label such as Rb1 counts that element's sites, in the structure's order.", "The formation energy is relative to bcc Rb, hcp Y (ferromagnetic in r²SCAN+rVV10, unlike the real metal; the moments lower that metal by about 40 meV per Y atom) and Cl₂ molecules.", "The gap of a halide in r²SCAN+rVV10 is typically 25 to 35% too narrow, by our tests."], "caution": "Some of these results are doubtful; see the notes after them.", "values": {"formation_energy_eV_per_atom": -2.525, "energy_above_hull_meV_per_atom": 0, "cohesive_energy_eV_per_atom": 4.0, "band_gap_eV": 5.5, "gap_is_direct": true, "least_direct_gap_eV": 5.5, "density_g_per_cm3": 2.99, "volume_Å3_per_atom": 31.02, "magnetic_order": "none", "dimensions_of_bonding": 3, "is_polar": false, "nearest_neighbours_Å": {"Y–Cl": 2.6, "Rb–Cl": 3.18}, "neighbours": {"Rb1": "10 Cl at 3.38 to 3.98 Å [1 more Cl at 4.29 Å]", "Rb2 and Rb3": "8 Cl at 3.18 to 3.58 Å", "Y1 and Y2": "6 Cl at 2.60 to 2.65 Å [YCl₆ octahedron, angles 83 to 97°]", "Cl1 and Cl2": "1 Y at 2.60 to 2.65 Å and 5 Rb at 3.18 to 3.98 Å", "Cl3, Cl4 and Cl5": "1 Y at 2.63 to 2.65 Å and 4 Rb at 3.19 to 3.75 Å", "Cl6": "1 Y at 2.65 Å and 4 Rb at 3.22 to 3.33 Å"}, "lowest_mixture_of_other_formulas": [{"formula": "Rb2YCl5", "space_group": "Pnma", "share_of_atoms": 0.8, "formation_energy_eV_per_atom": -2.575, "structure_is_from": "Alexandria"}, {"formula": "RbCl", "space_group": "Pm-3m", "share_of_atoms": 0.2, "formation_energy_eV_per_atom": -2.282, "structure_is_from": "the Materials Project"}], "energy_above_that_mixture_meV_per_atom": -8}, "structure": {"cell": {"a": 25.688, "b": 7.802, "c": 12.539, "beta": 99.15}, "sites": [["Rb", "8f", 0.0494, 0.2198, 0.9264], ["Rb", "8f", 0.1554, 0.1833, 0.6451], ["Rb", "8f", 0.1608, 0.3204, 0.2991], ["Y", "4c", 0.25, 0.25, 0], ["Y", "4e", 0, 0.2969, 0.25], ["Cl", "8f", 0.0567, 0.271, 0.4409], ["Cl", "8f", 0.0607, 0.0616, 0.1802], ["Cl", "8f", 0.0608, 0.4503, 0.7031], ["Cl", "8f", 0.1724, 0.0412, 0.9199], ["Cl", "8f", 0.1737, 0.4583, 0.0324], ["Cl", "8f", 0.2497, 0.112, 0.1927]], "relaxed_in": "r²SCAN+rVV10", "before_relaxation": {"source": "a calculated one from the Materials Project", "space_group": "C2/c", "cell": {"a": 25.843, "b": 7.922, "c": 12.823, "beta": 99.59}, "sites": [["Rb", "8f", 0.0499, 0.2473, 0.9339], ["Rb", "8f", 0.154, 0.1835, 0.6469], ["Rb", "8f", 0.1627, 0.3128, 0.3048], ["Y", "4c", 0.25, 0.25, 0], ["Y", "4e", 0, 0.2928, 0.25], ["Cl", "8f", 0.0566, 0.2819, 0.439], ["Cl", "8f", 0.0604, 0.0654, 0.1797], ["Cl", "8f", 0.0613, 0.4587, 0.704], ["Cl", "8f", 0.1695, 0.0537, 0.922], ["Cl", "8f", 0.1789, 0.4705, 0.0341], ["Cl", "8f", 0.2494, 0.1129, 0.1888]]}}, "notes_on_the_results": {"notes": ["DFT reaches this structure both by itself and after a learned potential has taken the relaxation's first steps. No distortion of lower symmetry was looked for, except any that an order of spins or orbitals brings, so the crystal may be unstable against one.", "The RbCl in the mixture lies 5 meV per atom below its usual form, which is in space group Fm-3m (COD 9009736).", "Learned potentials relaxed some other structures of this formula and put them higher, and DFT didn't calculate them, so one may still be lower.", "No moments survive from a start with parallel spins.", "The band gap is direct, at Γ."], "on_the_method": {"known_error": "On compounds with a large volume per atom in our tests, it missed measured formation enthalpies by 0.06 eV per atom and volumes by 1.7% on average. Its competing phases and elements may have used any of our builds. Put on one zero, their energies agreed within 0.13 meV per atom in nine of ten, but about one magnetic run in fifty ended in another state."}}, "run_times": {"relaxation_and_ground_state": ["The learned potential PET-MAD, first guess at the structure, which DFT may not use (40 atoms): 10 s on 4 vCPUs (Intel Xeon).", "r²SCAN+rVV10 single point, 3 runs (40 atoms): from 16 s (9 k-points, spin-polarised) to 22 s (36 k-points) on 16 vCPUs (AMD EPYC), summing to 57 s.", "r²SCAN+rVV10 relaxation, 2 runs (40 atoms, 6 steps): 21 s (9 k-points) and 25 s (6 k-points) on 16 vCPUs (AMD EPYC).", "r²SCAN+rVV10 single point with band energies, 2 runs (40 atoms, 9 k-points): 13 s (bands at 5 k-points) and 28 s (bands at 19 k-points) on 16 vCPUs (AMD EPYC).", "Together these used 39 vCPU-minutes."]}}